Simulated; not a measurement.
{"formula": "ScPtAg2", "space_group": "I4/mmm", "property": "orbital make-up of the electronic states", "method": {"name": "r²SCAN, with Löwdin's projections of the states", "program": "our DFT code", "known_error": "In our tests on 61 crystals, our DFT code and VASP agreed within 0.05 eV on a centre and 1 point on a share nine times in ten, but another choice of orbitals often changes a share by 10 to 60% of itself, and typically moves a centre by 0.1 eV, or by 0.3 for an early metal's d and 0.7 for a metal's p."}, "notes": ["Our DFT code projects the states on free atoms' orbitals, made orthogonal by Löwdin's method, and our own script averages over energy, so counts and shares are approximate.", "A shell's centre is the mean energy of the middle 80% of its filled states, over all its element's atoms, and its marks are the means around their 10% and 90% points. Its count includes its share of the bonds, so a formally empty shell has one too.", "Energies are from the Fermi level, and states are counted down to −12 eV, or −17 for Sc 3d. A shell may have gaps between its marks, so its centre is a mean and needn't be a level. Weight in a distant band can pull a mark far out, and the centre too.", "Densities of states are of both spins, and are converged to about 5%, except beside narrow peaks and in dips. Those at the Fermi level are averaged over about 0.1 eV, so beside a steep edge they take in its tail.", "The d shell of Sc is wide enough to take in part of the neighbours' states, so its weight in the filled states and at the Fermi level can be too high.", "These states are calculated without spin–orbit coupling, which would split Pt 5d."], "caution": "Some of these results are doubtful; see the notes after them.", "values": {"filled_shells": {"Sc 3d": {"electrons_per_atom": 1.9, "centre_eV": -2.87, "lower_mark_eV": -5.9, "upper_mark_eV": -0.4}, "Pt 5d": {"electrons_per_atom": 9.1, "centre_eV": -3.37, "lower_mark_eV": -5.4, "upper_mark_eV": -2.2}, "Ag 4d": {"electrons_per_atom": 9.8, "centre_eV": -5.27, "lower_mark_eV": -6.4, "upper_mark_eV": -3.5}}, "states_at_the_fermi_level_per_eV_per_atom": 0.4, "mean_states_per_eV_per_atom_in_ranges_from_the_fermi_level": {"−1.5 to 0 eV": 0.3, "−0.3 to 0 eV": 0.31, "0 to 0.3 eV": 0.37, "0 to 1.5 eV": 0.45}, "shares_at_the_fermi_level_percent": {"Sc 3d": 29, "Ag 4d": 7, "Pt 5d": 7, "the rest": 57}, "states_at_the_fermi_level_per_eV_per_atom_of_its_element": {"Sc 3d": 0.46, "Pt 5d": 0.11, "Ag 4d": 0.059}}, "structure": {"cell": {"a": 3.907, "c": 8.958}, "sites": [["Sc", "2a", 0, 0, 0], ["Pt", "2b", 0, 0, 0.5], ["Ag", "4d", 0, 0.5, 0.25]], "relaxed_in": "r²SCAN", "starting_structure": "a calculated one from the Alexandria database"}, "ground_state": {"method": "r²SCAN", "program": "our DFT code", "energy_above_hull_meV_per_atom": 85, "magnetic_order": "none"}, "notes_on_the_results": {"notes": ["Within 1.5 eV of the Fermi level the density of states, per eV and atom and averaged over about 0.1 eV, is highest (0.90) at the upper end of that range. Within 1.5 eV of the Fermi level it is lowest (0.26) at −0.30 eV.", "The rest of the states lies in shells that aren't named, such as most elements' outer s, or in no orbital, as between the atoms. At the Fermi level it is so large that the named shells are a poor description. Most metals' empty p shells aren't projected on, so their neighbours' counts and shares take in part of that weight."]}, "run_times": {"this_property": ["Our DFT code, r²SCAN single point with density of states (4 atoms, 10×10×10 k-mesh, 18×18×18 k-mesh for the density of states): 36 s on 4 vCPUs (AMD EPYC)."]}}